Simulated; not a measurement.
{"formula": "Ti6Nb5Pd", "space_group": "Immm", "property": "Bader charges", "method": {"name": "r²SCAN, with Bader's analysis of the density", "program": "our DFT code", "known_error": "In our tests on over 100 crystals, our DFT code's and VASP's mean charges of an element differed by 0.01 e in the median, and by about 0.3 e at most, in perchlorates, where our DFT code's match a calculation with all the electrons."}, "notes": ["Sites are numbered by element in the order of the structure's list, and are given only where an element's atoms differ by 0.05 e or more.", "A Bader charge is not an oxidation state: in a salt it's usually smaller, and in an alloy it also counts how the atoms share the space.", "Our own script averages the atoms' charges, and gives any maximum of the density on a bond between two like atoms of a non-metal or metalloid to those atoms.", "Electrons between the atoms, as in an electride, count as an atom's unless the density has a maximum there."], "caution": "The crystal's structure or ground state is in some doubt; see the notes after the results.", "structure": {"cell": {"a": 4.574, "b": 6.593, "c": 13.553}, "sites": [["Ti", "4g", 0, 0.261, 0], ["Ti", "8l", 0, 0.2447, 0.3357], ["Nb", "2b", 0, 0.5, 0.5], ["Nb", "4i", 0, 0, 0.1608], ["Nb", "4j", 0.5, 0, 0.3258], ["Pd", "2c", 0.5, 0.5, 0]], "relaxed_in": "r²SCAN", "starting_structure": "a calculated one from the Alexandria database"}, "values": {"mean_charges_e": {"Ti": 0.88, "Nb": -0.69, "Pd": -1.84}, "charges_of_unlike_sites_e": {"Ti1": 0.92, "Ti2": 0.86, "Nb1": -0.63, "Nb2": -0.68, "Nb3": -0.73}, "mean_basin_volumes_Å3": {"Ti": 12.0, "Nb": 21.7, "Pd": 23.5}}, "ground_state": {"method": "r²SCAN", "program": "our DFT code", "energy_above_hull_meV_per_atom": 73, "magnetic_order": "antiferromagnetic", "kind_of_order_is_decided_in_this_method": false}, "repeats": [{"of": "Bader's analysis", "report": ["The program critic2 divided VASP's r²SCAN density of our DFT code's structure among the atoms by Bader's method.", "Bader charges, in e, as each element's mean: Ti +0.84, Nb −0.64 and Pd −1.82.", "Where an element's atoms differ, their charges by site are: Ti1 +0.88, Ti2 +0.82, Nb1 −0.58, Nb2 −0.64 and Nb3 −0.68."]}], "notes_on_the_results": {"notes": ["The remaining notes are on the crystal's structure and ground state.", "The magnetic order is undecided, since the lowest states are too close to rank with confidence. DFT often gives a metal weak moments that the real one lacks, so this one's may not be real."]}, "run_times": {"this_property": ["Our DFT code, r²SCAN single point with Bader charges (12 atoms, 432 k-points, spin-polarised): 1.9 min on 16 vCPUs (AMD EPYC)."]}}